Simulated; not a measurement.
{"formula": "Ag4AuIn", "space_group": "Cmmm", "property": "optical response and colour of a metal", "method": {"name": "r²SCAN", "program": "dft", "known_error": "In our tests on 21 metals, its reflectance near 633 nm missed the measured one by 4 percentage points in the median, but by 19 to 28 in copper, TiN and AuAl₂, and in an earlier test by 38 in VN."}, "notes": ["The spectrum is that of independent particles, without local fields or spin–orbit coupling. The free electrons' damping isn't calculated, but taken as 0.1 eV. The transitions between bands are smeared by 0.1 eV, and their lifetimes, which would smooth peaks and dips, are left out.", "A reflectance is a flat surface's at normal incidence, and the colour is that of its mirror reflection in daylight. They and ε are means over polarisations. The film is free-standing and has that mean ε, and the sunlight is AM1.5G. The sphere is far smaller than the wavelength, and a value for a range is a mean over photon energy.", "r²SCAN puts the filled d bands of Ag too high, so any transitions from them begin too low, in a true metal by some tenths of an eV.", "The lowest plasmon is taken as the first energy at which ε₁ rises through zero with an ε₂ under 2, or under 5 if that zero is sharp."], "structure": {"cell": {"a": 4.11, "b": 12.815, "c": 4.107}, "sites": [["Ag", "4i", 0, 0.3296, 0], ["Ag", "4j", 0, 0.1687, 0.5], ["Au", "2a", 0, 0, 0], ["In", "2c", 0.5, 0, 0.5]], "relaxed_in": "r²SCAN", "starting_structure": "a calculated one from the Alexandria database"}, "values": {"unscreened_plasma_energy_of_free_electrons_eV": 8.11, "least_unscreened_plasma_energy_over_polarisations_eV": 7.47, "polarisation_of_plasmon_and_onset": "along a", "lowest_plasmon_eV": null, "interband_onset_eV": null, "reflectance_percent": {"450 nm": 72, "550 nm": 78, "633 nm": 85, "650 nm": 86}, "permittivity_at_633_nm": {"ε1": -18, "ε2": 7.0}, "interband_ε2": {"0.5 eV": 85, "0.75 eV": 53, "1 eV": 17, "1.25 eV": 9.5, "1.5 eV": 8.2, "2 eV": 5.9, "3 eV": 4.1, "5 eV": 3.5}, "plasmonic_quality_−ε1/ε2_at_633_nm": 2.5, "colour_CIELAB": {"L*": 91, "a*": 2, "b*": 6, "C*": 7}, "sunlight_absorbed_by_an_opaque_piece_percent": 16, "daylight_through_a_10_nm_film_percent": 39, "width_of_hyperbolic_range_eV": 0.0, "absorption_of_a_small_sphere_in_water_um2_per_um3": {"400 to 700 nm": 23, "700 to 1350 nm": 1.4}, "mean_interband_ε2_from_800_to_2500_nm": 33}, "ground_state": {"method": "r²SCAN", "program": "dft", "energy_above_hull_meV_per_atom": 16, "magnetic_order": "none"}, "notes_on_the_results": {"notes": ["The free electrons' plasma energy is 8.11 eV (8.6 along a, 7.5 along b and 8.2 along c). The plasmon is given for light polarised along a, where the crystal conducts best. That polarisation's ε₁ first rises through zero at 7.02 eV, but with an ε₂ of 2.6 that is too damped to count as a plasmon. With such a loss a zero counts only if its width is under a fifth of its energy, and this one's width is more than that energy. That polarisation has no plasmon up to 23 eV.", "Up to 8 eV, the mean ε₂ of the transitions between bands has a local peak of 96 at 0.6 eV. For light polarised along a, the ε₂ of the transitions between bands is already over 1 at 0.3 eV, the lowest energy that is looked at, so no onset is given.", "At 633 nm, depending on the polarisation, it reflects 87% along a, 83% along b and 86% along c, a contrast of 4 points.", "The absorption of a small sphere of it in water has no strong, clear peak between 0.5 and 5 eV, but rises to 107 μm² per μm³ by 5 eV. The sphere's plasmon needs ε₁ near −3.5 and a small ε₂.", "From 7.02 eV to 7.10 eV, ε₁ is negative for one polarisation and positive for another. But to count as hyperbolic it has to be larger in size than ε₂ in both, and no such range is 0.05 eV wide. Within that stretch it comes nearest at 7.07 eV, where ε is 0.03 + 2.6i along a, −0.03 + 2.5i along b and 0.01 + 2.6i along c."]}, "run_times": {"this_property": ["r²SCAN single point with independent-particle optics (6 atoms, 576 k-points, 288-point k-mesh for the optics, 89 bands, k·p interpolation between the k-points): 87 s on 4 vCPUs (Intel Xeon)."]}}